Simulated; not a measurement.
{"formula": "MoNiGe", "space_group": "Pnma", "property": "plasma frequency and Fermi velocity", "method": {"name": "r²SCAN", "program": "The DFT code and BoltzTraP2 26.3.1", "known_error": "In our tests on 28 metals, its plasma frequencies missed the measured ones by 13% in the median and were mostly too high, most of all in the magnets Fe and FeSn, at 1.7 and 2.6 times the measured."}, "notes": ["BoltzTraP2 interpolated the bands from 4030 irreducible k-points. The sums over the Fermi surface are at 300 K, without spin–orbit coupling. The plasma frequency is Drude's, unscreened. All electrons are taken to have one mean free path λ, which isn't calculated. Correlations that make electrons heavier are left out."], "values": {"plasma_frequency_eV": 1.87, "rms_fermi_velocity_1e5_m_per_s": 2.04, "resistivity_times_mean_free_path_1e-16_ohm_m2": 31.5, "lowest_plasma_frequency_eV": 1.5, "highest_plasma_frequency_eV": 2.15, "resistivity_times_mean_free_path_along_best_axis_1e-16_ohm_m2": 23.8, "resistivity_times_mean_free_path_along_worst_axis_1e-16_ohm_m2": 49.9}, "structure": {"cell": {"a": 6.164, "b": 3.639, "c": 7.165}, "sites": [["Mo", "4c", 0.0208, 0.25, 0.161], ["Ni", "4c", 0.1577, 0.25, 0.5675], ["Ge", "4c", 0.2849, 0.25, 0.8741]], "relaxed_in": "r²SCAN", "starting_structure": "a calculated one from the Open Quantum Materials Database"}, "ground_state": {"method": "r²SCAN", "program": "dft", "energy_above_hull_meV_per_atom": 43, "magnetic_order": "none"}, "notes_on_the_results": {"notes": ["The plasma frequency is 2.15 eV along c, 1.92 along a and 1.50 along b, with a root mean square of 1.87. On their own k-mesh, these sums have 0.43 states per eV and atom at the Fermi level.", "The resistivity times λ is 23.8 × 10⁻¹⁶ Ω m² along c, 30.2 along a and 49.9 along b, with a harmonic mean of 31.5."]}, "run_times": {"this_property": ["r²SCAN single point with band energies, 13 runs (12 atoms, 280 k-points): from 11 s (bands at 320 k-points) to 35 s (bands at 1,007 k-points) on 16 vCPUs, summing to 4.6 min.", "BoltzTraP2, band interpolation and Boltzmann transport, 4 runs (12 atoms, 9 bands): from 3 s (96 irreducible k-points) to 15 s (1,456 irreducible k-points) on 4 vCPUs (AMD EPYC), summing to 29 s.", "BoltzTraP2, band interpolation and Boltzmann transport (12 atoms, 9 bands, 4,030 irreducible k-points): 93 s on 32 vCPUs (AMD EPYC).", "Together these used 2.1 vCPU-hours."]}}